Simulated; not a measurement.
{"step": "C–H → bare C + H on a nearby anion", "site": "a dangling bond on C, backed by three C (a C on a Si site of the top layer)", "place": "0.9 Å into the 4H-SiC from interface 1, the Si face, (0001), of 4H-SiC under SiO₂", "stack": "SiO₂ on the polar faces of 4H-SiC (model 4)", "model": "The clean cell has 280 atoms and is 11.1 × 11.1 Å in the plane. It repeats 15 Å of 4H-SiC and 11 Å of amorphous SiO₂, with no vacuum. In the plane the 4H-SiC has r²SCAN's lattice constant (a = 3.078 Å). The film is one small, fully bonded network of about 2.3 g/cm³, which stands in for the glass. Interface 1 has 11 Si–O bonds to the film, with one C adatom on a hollow between three Si (the H3 site) and one C atom on a Si site of the top plane. Interface 2 has six C–Si and three C–O bonds to the film. The cell is one of 48 networks that were annealed by switching bonds under a model of springs, with eight H atoms on chosen sorts of site. The learned potential PET-MAD relaxed the lowest, and r²SCAN chose among eight for a low energy, a clean gap, a small field in the channel and a usual density. The cell was aged until 47 anneals and pushes with PET-MAD proposed nothing that r²SCAN put 0.01 eV lower. r²SCAN then relaxed its atoms and its period. A real interface has many local structures, and this is only one.", "method": "Plane-wave PAW DFT in our DFT code, with waves that fade out about a cutoff of 510 eV and end at 561, the one k-point (¼, ¼, ¼) and 0.01 eV of Gaussian smearing. A model of springs sketched routes for this step, with its possible partners and the sides from which they meet. A learned potential followed those, and proposed 3 routes. The meta-GGA r²SCAN took a single point at each one's top, and relaxed the ends of each, with all atoms free in a fixed lattice. It ran a climbing-image nudged elastic band of five inner images on 2 of them, and the one with about the lowest top is given, with a preference for the named bonds and for low ends. The screened hybrid HSE06 then relaxed that route's ends and band again. The values in the double range-separated hybrid HISS are single points on HSE06's structures. The values in the GGA RPBE are single points on r²SCAN's structures. The periodic images of each stage's fitted dipole are removed by this study's own model of layered dielectrics. Every functional's start, top and end were solved with a search for lower electronic states. This is one step at one site of one model, and another mechanism can be lower. The energies have no vibrations, tunnelling or temperature.", "known_errors": "Against 10 measured activation energies of H₂'s reaction with dangling bonds and of the H's loss, with zero-point terms, HSE06 was 0.35 eV off on average (16% of their size). That missed our marks, but beat predicting no change between like cases. The others' mean misses were: HISS 0.36 eV (17%), r²SCAN 0.39 eV (18%). At the Si and Ge of a channel, its barriers counted from H₂ in the gas were on average 0.33 eV too low (21%), and its energies to free an H atom 0.48 eV too high (18%). Some of the measured barriers count from H₂ dissolved in the oxide, which could move that first error by 0.1 eV (6%) either way. Those are all in Si, SiGe, SiC or SiO₂, and no other material's, passivant's or step's energy was checked. In 162 cases drawn at random, a wider search from another seed found a top over 0.1 eV lower in r²SCAN for 11, by up to 1.05 eV (65% of its barrier). In 124 cases, VASP's r²SCAN barrier on the same structures differed by 0.01 eV on average (0.9%).", "notes": ["In r²SCAN another route's end, with the products placed otherwise, lies 0.14 eV under this one's, so the barrier from there is that much higher."], "conventions": "The reaction energy is the end's less the start's. Each is this route's own local minimum, with the reactants or the products side by side, and their lowest form can lie well under it. Atoms keep their numbers in the clean stack, but for added ones and the site's own H, which follow those, and z runs across the layers. Each near atom is given in one periodic image, so a bond may cross the cell's edge. An IAO charge is an atom's charge in our DFT code's intrinsic atomic orbitals.", "bonds_in_HSE06": {"broken": ["C169–H281"], "formed": ["O264–H281"]}, "barrier_eV": {"HSE06": 4.07, "HISS": 4.33, "r²SCAN": 4.04, "RPBE": 3.82}, "reverse_barrier_eV": {"HSE06": 0.13, "HISS": 0.12, "r²SCAN": 0.13, "RPBE": 0.2}, "reaction_energy_eV": {"HSE06": 3.94, "HISS": 4.22, "r²SCAN": 3.91, "RPBE": 3.62}, "agreement_of_the_functionals": {"spread_of_the_barrier": "0.51 eV, or 13% of HSE06's barrier", "all_give_the_reaction_energy_one_sign": true}, "paths": {"HSE06": {"distance_along_it_angstrom": [0.0, 0.61, 1.26, 1.96, 2.25, 2.92, 3.43], "uncorrected_energy_eV": [0.0, 0.35, 2.21, 4.08, 4.06, 3.99, 3.95], "lengths_angstrom": {"C169–H281": [1.09, 1.1, 1.32, 2.07, 2.34, 2.94, 3.39], "O264–H281": [3.18, 2.55, 1.77, 1.06, 1.01, 0.98, 0.97]}}, "r²SCAN": {"distance_along_it_angstrom": [0.0, 0.52, 0.98, 1.51, 2.01, 2.64, 3.39], "uncorrected_energy_eV": [0.0, 0.23, 1.09, 3.35, 4.04, 3.99, 3.91], "lengths_angstrom": {"C169–H281": [1.09, 1.1, 1.15, 1.59, 2.13, 2.71, 3.38], "O264–H281": [3.18, 2.67, 2.13, 1.5, 1.06, 0.99, 0.98]}}}, "hydrogen's_vibrations_in_r²SCAN": {"moving_atoms_with_all_others_held": ["H281"], "harmonic_modes_per_cm": {"start": [1202, 1208, 2919], "top": [802, 1290, 2047], "end": [486, 1071, 3478]}, "note": "The top's unstable mode needs atoms that are held here, so it isn't among these, and the top's zero-point term keeps a mode too many.", "zero_point_energy_to_add_eV": {"barrier": {"H": -0.074, "D": -0.052}, "reverse_barrier": {"H": -0.056, "D": -0.039}, "reaction_energy": {"H": -0.018, "D": -0.013}}}, "rates": {"about": "Estimates as (kT/h) exp(−barrier/kT), with any zero-point term above, and with no entropy or tunnelling. They are for atoms that already lie as at that end, so the supply of a reactant isn't in them. A barrier under 0.15 eV has none, nor has a path with no top between its ends, or an end that is held or that lies over a dip. The isotope ratio is from the harmonic partition functions of the modes above. An error of 0.1 eV is a factor of 18 at 125 °C, and of 6 at 400 °C.", "forward at 125 °C": {"log10_per_second": {"HSE06": -37.7, "HISS": -41.0, "r²SCAN": -37.3, "RPBE": -34.5}, "spread_in_decades": 6.5, "rate_over_that_with_D_for_every_moving_H": 1.8}, "forward at 400 °C": {"log10_per_second": {"HSE06": -16.8, "HISS": -18.7, "r²SCAN": -16.5, "RPBE": -14.9}, "spread_in_decades": 3.8, "rate_over_that_with_D_for_every_moving_H": 1.4}}, "electrons_in_HSE06": {"gap of 4H-SiC, eV": 3.13, "start": {"iao_charges": {"H281": 0.19, "C169": -0.1, "O264": -0.91}}, "top": {"iao_charges": {"H281": 0.36, "C169": -0.34, "O264": -0.76}, "localised orbitals over the valence edge of 4H-SiC": [{"eV": 1.72, "spin": "both", "filling": 1.0, "largest_shares": {"C169": 0.44, "H281": 0.1}}]}, "end": {"iao_charges": {"H281": 0.45, "C169": -0.34, "O264": -0.75}, "localised orbitals over the valence edge of 4H-SiC": [{"eV": 2.49, "spin": "both", "filling": 1.0, "largest_shares": {"C169": 0.48}}]}}, "ends_in_HSE06": {"start": [{"atom": "H281", "bonds_angstrom": {"C169": 1.092}}, {"atom": "C169", "bonds_angstrom": {"H281": 1.092, "C152": 1.638, "C153": 1.638, "C155": 1.641}, "bond_angles_degrees": [105.1, 105.3, 105.5, 113.0, 113.3, 113.6]}, {"atom": "O264", "bonds_angstrom": {"Si214": 1.636, "Si166": 1.656}, "bond_angles_degrees": [118.3]}], "end": [{"atom": "H281", "bonds_angstrom": {"O264": 0.973}}, {"atom": "C169", "bonds_angstrom": {"C152": 1.587, "C153": 1.595, "C155": 1.599}, "bond_angles_degrees": [114.7, 114.8, 115.2]}, {"atom": "O264", "bonds_angstrom": {"H281": 0.973, "Si214": 1.75, "Si166": 1.83}, "bond_angles_degrees": [112.4, 116.7, 118.2]}]}, "near_atoms_in_HSE06_angstrom": {"start": {"H281": [1.07, 1.04, -0.49], "O264": [-1.2, -1.1, 0.16], "C169": [1.08, 1.02, -1.58], "Si166": [-1.03, -1.13, -1.49], "C152": [0.71, -0.51, -2.0], "Si214": [-2.23, -0.01, 0.81], "O225": [-1.81, 1.46, 0.25], "O246": [1.97, -1.97, 0.26], "C153": [-0.05, 2.11, -2.04], "Si167": [-1.83, 1.73, -1.39], "Si177": [1.92, -1.89, -1.38], "C151": [-2.35, 0.06, -2.09], "O271": [-2.14, -0.1, 2.4], "C155": [2.61, 1.46, -1.99], "O243": [-3.74, -0.34, 0.28], "C157": [-1.42, -2.84, -2.16], "Si137": [0.67, -0.67, -3.92], "Si170": [0.24, 3.9, -1.48], "Si138": [-0.17, 2.23, -3.94], "Si173": [3.12, 3.22, -1.47], "C124": [1.09, 1.02, -4.58], "Si140": [2.77, 1.51, -3.91]}, "top, those over 0.1 Å from the start": {"H281": [0.0, 0.0, 0.0], "O264": [-0.82, -0.66, 0.12], "C169": [1.03, 0.96, -1.51], "Si166": [-0.98, -1.09, -1.62], "Si214": [-2.18, 0.14, 0.84], "O225": [-1.95, 1.62, 0.26], "O243": [-3.55, -0.5, 0.26]}, "end, those over 0.1 Å from the start": {"H281": [-0.25, -1.12, 0.64], "O264": [-1.11, -1.05, 0.2], "Si166": [-0.98, -1.12, -1.62], "Si214": [-2.28, 0.08, 0.86]}}, "other_routes_in_r²SCAN": ["Its top lies 0.04 eV over the given one's."], "run_times": ["r²SCAN relaxation in our DFT code (280 atoms): 35 s on 16 vCPUs (AMD EPYC).", "r²SCAN single point with a search for lower states in our DFT code, 4 runs (280 atoms): 128 to 254 s each on 16 vCPUs (AMD EPYC, AMD EPYC 9755, Intel Xeon).", "sketches of the reaction's routes from a model of springs: 3 s on 2 vCPUs (Intel Xeon).", "searches for saddles and their ends with a learned potential, and not DFT (280 atoms): 16 s on one shared H100.", "r²SCAN single point in our DFT code, 3 runs (280 atoms): 39 to 92 s each on 16 vCPUs (AMD EPYC, Intel Xeon).", "r²SCAN relaxation of a reaction's end in our DFT code, 6 runs (280 atoms): 47 to 247 s each on 16 vCPUs (AMD EPYC, Intel Xeon).", "r²SCAN elastic band in our DFT code, 2 runs (280 atoms): 1,006 to 1,085 s each on 16 vCPUs (Intel Xeon).", "HSE06 relaxation in our DFT code (280 atoms): 266 s on 16 vCPUs (AMD EPYC).", "HSE06 single point with a search for lower states in our DFT code (280 atoms): 32 s on one H200.", "HSE06 relaxation of a reaction's end in our DFT code (280 atoms): 229 s on 16 vCPUs (Intel Xeon).", "HSE06 relaxation of a reaction's end in our DFT code (280 atoms): 15 s on one H100.", "HSE06 elastic band in our DFT code (280 atoms): 72 s on one H100.", "HSE06 single point with a search for lower states in our DFT code, 3 runs (280 atoms): 30 to 32 s each on one H100.", "HISS single point with a search for lower states in our DFT code, 3 runs (280 atoms): 47 to 71 s each on one H100.", "HISS single point with a search for lower states in our DFT code (280 atoms): 51 s on one H200.", "RPBE single point with a search for lower states in our DFT code, 4 runs (280 atoms): 58 to 319 s each on 16 vCPUs (AMD EPYC, Intel Xeon).", "r²SCAN displacements of hydrogen in our DFT code, 3 runs (280 atoms): 171 to 242 s each on 16 vCPUs (Intel Xeon)."]}